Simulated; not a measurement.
{"material": "amorphous Si₈₇Ge₁₃ oxide", "family": "silicate glasses and oxynitrides", "design": {"base": "Si", "second": "Ge", "second_percent": 13, "third": null, "third_percent": 0, "fourth": null, "fourth_percent": 0, "nitrogen": 0}, "nominal_atomic_percent": {"Ge": 4.33, "O": 66.67, "Si": 29.0}, "method": "The learned potential PET-MAD-S 1.6 cooled 6 melts of about 100 atoms (starting temperature 4000 to 4500 K) at 89 to 99 K/ps, with its pressure corrected to DFT's, to 45% of their starting temperature, and then to 300 K in a few ps. r²SCAN+rVV10 then relaxed each glass's atoms and volume at 0 K. Springs kept the hot anions from pairing. So fast a quench leaves more disorder than a real glass has, and the composition may really crystallise or unmix. VASP then calculated the cells in r²SCAN+rVV10 at one k-point, without spin. A cell counts as relaxed if no force is over 0.15 eV/Å. A learned potential proposes how the ions follow a strain or a field, and directions in which it slides are pinned. That can leave one cell's modulus a fifth too high. The moduli are Voigt's averages, an upper bound. Neighbours are counted within 1.32 times the cation's usual distance to its three nearest anions, and their means are over the cations. The mean bond length averages each kind of bond's median. The formation energy is from the elements' crystals and molecules, whose runs had their own cutoff and k-meshes, with no correction. The electrons' responses are plain r²SCAN's. The spectrum is of independent electrons on a finer mesh, with the empty bands raised by HSE06's shift. Tauc's line is fitted where α is 30,000 to 100,000 per cm, and no gap is given where it ends well below the cells' lowest transitions. The index is at 633 nm, from ε∞ in a finite field, with that spectrum's dispersion.", "check_against_measurements": {"summary": "Against measurements on dense films and bulk glasses of oxides and oxynitrides, this method's mean error, and its root-mean-square error in a change, were: density 1% low and 5% (45 cases); Young's modulus 18% low and 21% (29 cases); index 1% high and 3% (34 cases); dielectric constant κ 3% low and 37% (76 cases); Tauc gap 13% low and 23% (31 cases, and 1 with no value). Over amorphous materials of all sorts, they were 1% high and 2% for 50 bond lengths, and 1% high and 13% for 53 coordination numbers. No formation energy or thermal conductivity was compared.", "properties": {"density": {"bar": "met", "least_change_taken_as_resolved": "12%"}, "Young's modulus": {"bar": "missed, with an error in a change of 21% (23% among films), against a bar of 11% and 64% for predicting no change", "least_change_taken_as_resolved": "26%"}, "refractive index": {"bar": "missed, with an error in a change of 4.1% among films, against a bar of 3.5% and 19% for predicting no change", "least_change_taken_as_resolved": "7%"}, "dielectric constant κ": {"bar": "missed, with an error in a change of 37% (45% among films), against a bar of 15% and 90% for predicting no change", "least_change_taken_as_resolved": "57%"}, "Tauc gap": {"bar": "missed, with an error in a change of 23%, against a bar of 9% and 39% for predicting no change", "least_change_taken_as_resolved": "26%"}, "mean bond length": {"bar": "missed, with an error in a change of 2.7% among films, against a bar of 2% and 22% for predicting no change", "least_change_taken_as_resolved": "4%"}, "mean coordination number": {"bar": "missed, with an error in a change of 13% (15% among films), against a bar of 10% and 69% for predicting no change", "least_change_taken_as_resolved": "17%"}}}, "density_g_per_cm3": {"mean": 2.443, "standard_error": 0.052, "cells": 6}, "youngs_modulus_gpa": {"mean": 62.138, "standard_error": 2.444, "cells": 6}, "refractive_index": {"mean": 1.498, "standard_error": 0.01, "cells": 4}, "static_dielectric_constant": {"mean": 4.115, "standard_error": 0.126, "cells": 4}, "tauc_gap_ev": {"mean": 6.184, "standard_error": 0.476, "cells": 4}, "mean_coordination": {"mean": 4.005, "standard_error": 0.005, "cells": 6}, "mean_bond_length_angstrom": {"mean": 1.636, "standard_error": 0.001, "cells": 6}, "formation_energy_ev_per_atom": {"mean": -2.805, "standard_error": 0.01, "cells": 6}, "reuss_lower_bound_on_youngs_modulus_gpa": 47.514, "neighbours": {"Ge": {"O": {"number": 4.0, "median_distance_angstrom": 1.745}}, "O": {"Ge": {"number": 0.26, "median_distance_angstrom": 1.745}, "Si": {"number": 1.742, "median_distance_angstrom": 1.62}}, "Si": {"O": {"number": 4.006, "median_distance_angstrom": 1.62}}}, "spectrum": {"note": "Near and below the gap it includes the defect states that so fast a quench leaves.", "photon_energy_ev": [5.2, 5.7, 6.2, 6.7, 7.2, 7.7, 8.2, 8.7, 9.2], "epsilon_2": [0.0, 0.007, 0.027, 0.05, 0.099, 0.215, 0.357, 0.429, 0.465]}, "notes_on_the_results": {"remarks": ["HSE06's highest filled and lowest empty levels at Γ, which may be a defect's, lie 6.87, 5.34, 5.45, 5.84 eV apart in the cells. It puts the six levels on each side of the gap 1.30 eV further apart, on average, than r²SCAN does.", "Tauc's line is fitted to the cells' mean r²SCAN spectrum of independent electrons, raised by that much, where α is 30,000 to 100,000 cm⁻¹. α first reaches 10,000 cm⁻¹ at 6.35 eV and 100,000 cm⁻¹ at 8.50 eV.", "The cells' own indices are 1.508, 1.521, 1.482, 1.481, and those cells' mean density is 2.497 g/cm³."]}, "run_times": ["melt and quench on the learned potential PET-MAD-S 1.6 (with VASP's single points, to correct its pressure), 6 runs (99 to 102 atoms): 5,363 to 8,078 s each on 4 vCPUs (AMD EPYC).", "r²SCAN+rVV10 relaxation in VASP, 6 runs (99 to 102 atoms): 423 to 1,397 s each on 16 vCPUs (AMD EPYC, Intel Xeon).", "r²SCAN response to a field in VASP, 4 runs (99 to 102 atoms): 968 to 1,791 s each on 16 vCPUs (AMD EPYC, Intel Xeon).", "r²SCAN+rVV10 force constants in VASP, 4 runs (99 to 102 atoms): 893 to 1,333 s each on 16 vCPUs (AMD EPYC).", "r²SCAN+rVV10 elastic constants in VASP, 6 runs (99 to 102 atoms): 1,901 to 2,246 s each on 16 vCPUs (AMD EPYC, Intel Xeon).", "HSE06 levels in VASP, 4 runs (99 to 102 atoms): 153 to 191 s each on 16 vCPUs (AMD EPYC, Intel Xeon).", "r²SCAN optical spectrum in VASP, 4 runs (99 to 102 atoms): 364 to 609 s each on 16 vCPUs (AMD EPYC, Intel Xeon).", "r²SCAN response to a field in VASP (again, by damped steps, as the Born charges had missed their sum rule), 3 runs (99 to 102 atoms): 1,097 to 2,611 s each on 16 vCPUs (AMD EPYC, Intel Xeon)."]}